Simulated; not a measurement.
{"formula": "Y5Au2Te2", "space_group": "Cmce", "property": "Mössbauer parameters", "of": {"nucleus": "197Au"}, "method": {"name": "r²SCAN+rVV10", "program": "dft", "known_error": "Those of linear gold(I) were 11 to 38% too small, and those of square-planar gold(III) up to 1.9 mm/s off, most of all where the measured one is near zero. These runs use the DFT code's usual PAW data, as the ground state did."}, "notes": ["The hyperfine field rests on the calculated magnetic order, leaves out its orbital and dipolar parts, which can be as large, and isn't given as a value. It has hardly been tested at this nucleus, and may be several times off.", "Spin–orbit coupling is left out, which can move the gradients at and beside Au and Te. In our tests it moved some heavy elements' by next to nothing, and Bi's in Bi₂Se₃ by over half.", "The gradients are those of the magnetic state, whose order, uneven filling of the orbitals or slight distortion can give a site a gradient or an asymmetry that the structure's symmetry forbids.", "The line was fitted to shifts from −1.47 to +2.45 mm/s, so one outside that range may be further off."], "caution": "The crystal's structure or ground state is in some doubt; see the notes after the results.", "structure": {"cell": {"a": 15.379, "b": 7.957, "c": 7.898}, "sites": [["Y", "4a", 0, 0, 0], ["Y", "16g", 0.1232, 0.1621, 0.3403], ["Au", "8f", 0, 0.1355, 0.6336], ["Te", "8d", 0.206, 0, 0]], "relaxed_in": "r²SCAN+rVV10", "starting_structure": "a calculated one from the Alexandria database"}, "values": {"sites": {"Au": {"isomer_shift_mm_per_s": null, "quadrupole_splitting_mm_per_s": 0.94, "Vzz_1e21_V_per_m2": 8.81, "asymmetry": 0.18, "Vzz_axis": "at 43° to its shortest bond (to Y)", "contact_hyperfine_field_T": null}}}, "ground_state": {"method": "r²SCAN+rVV10", "program": "dft", "energy_above_hull_meV_per_atom": 0, "magnetic_order": "ferromagnetic", "kind_of_order_is_decided_in_this_method": false}, "notes_on_the_results": {"notes": ["The parameters are for atoms at rest. Velocities are for the γ ray of 77.3 keV. The splitting has the sign of eQVzz, for the ground level's tabulated quadrupole moment Q of +547 mb (Stone, IAEA, INDC(NDS)-0833, 2021).", "At Au the isomer shift comes out as +6.34 mm/s.", "At Au the calculation gives a contact hyperfine field of −13.6 T, counted as positive along the crystal's net spin moment.", "By Löwdin's projections in the DFT code, Au's d orbitals hold 9.48 electrons, and dxy + dx²−y² − (dxz + dyz)/2 − dz² is 0.00, with z along the axis of Vzz. These counts move charge from anions to cations, so they compare only between sites with like neighbours, and to about 0.03 electron. A positive imbalance makes Vzz more positive, but uneven p orbitals, which aren't counted, often outweigh it.", "The isomer shift is against a source in Pt, from the density at the nucleus by a straight line that is fitted to the measured shifts of 12 sites. It misses those by nearly a fifth of their range, so the shift isn't given as a value.", "The remaining notes are on the crystal's structure and ground state.", "The magnetic order is undecided, since the lowest states are too close to rank with confidence. DFT often gives a metal weak moments that the real one lacks, so this one's may not be real."]}, "run_times": {"this_property": ["r²SCAN+rVV10 single point with electric field gradients (18 atoms, 448 k-points, spin-polarised): 4.1 min on 16 vCPUs (Intel Xeon).", "r²SCAN+rVV10 single point with electric field gradients on a coarser k-mesh as a check (18 atoms, 200 k-points, spin-polarised): 2.7 min on 16 vCPUs (Intel Xeon).", "r²SCAN+rVV10 single point (18 atoms, 200 k-points, spin-polarised): 79 s on 16 vCPUs (AMD EPYC).", "Together these used 2.2 vCPU-hours."]}}